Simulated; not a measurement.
{"formula": "Zr5Si", "space_group": "Cmmm", "property": "plasma frequency and Fermi velocity", "method": {"name": "r²SCAN", "program": "The DFT code and BoltzTraP2 26.3.1", "known_error": "In our tests on 28 metals, its plasma frequencies missed the measured ones by 13% in the median and were mostly too high, most of all in the magnets Fe and FeSn, at 1.7 and 2.6 times the measured."}, "notes": ["BoltzTraP2 interpolated the bands from 1870 irreducible k-points. The sums over the Fermi surface are at 300 K, without spin–orbit coupling. The plasma frequency is Drude's, unscreened. All electrons are taken to have one mean free path λ, which isn't calculated. Correlations that make electrons heavier are left out."], "caution": "The crystal's structure or ground state is in some doubt; see the notes after the results.", "values": {"plasma_frequency_eV": 3.7, "rms_fermi_velocity_1e5_m_per_s": 2.76, "resistivity_times_mean_free_path_1e-16_ohm_m2": 11.5, "lowest_plasma_frequency_eV": 2.22, "highest_plasma_frequency_eV": 4.36, "resistivity_times_mean_free_path_along_best_axis_1e-16_ohm_m2": 8.78, "resistivity_times_mean_free_path_along_worst_axis_1e-16_ohm_m2": 24.1}, "structure": {"cell": {"a": 4.255, "b": 14.072, "c": 4.229}, "sites": [["Zr", "2a", 0, 0, 0], ["Zr", "4i", 0, 0.3498, 0], ["Zr", "4j", 0, 0.1536, 0.5], ["Si", "2c", 0.5, 0, 0.5]], "relaxed_in": "r²SCAN", "starting_structure": "a calculated one from the Alexandria database"}, "ground_state": {"method": "r²SCAN", "program": "dft", "energy_above_hull_meV_per_atom": 198, "magnetic_order": "none", "kind_of_order_is_decided_in_this_method": false}, "notes_on_the_results": {"notes": ["The plasma frequency is 4.36 eV along c, 4.15 along a and 2.22 along b, with a root mean square of 3.70. On their own k-mesh, these sums have 1.45 states per eV and atom at the Fermi level.", "The resistivity times λ is 8.78 × 10⁻¹⁶ Ω m² along c, 9.42 along a and 24.1 along b, with a harmonic mean of 11.5.", "The remaining notes are on the crystal's structure and ground state.", "The magnetic order is undecided, since the lowest states are too close to rank with confidence."]}, "run_times": {"this_property": ["r²SCAN single point with band energies (6 atoms, 324 k-points, bands at 116 k-points): 12 s on 4 vCPUs (AMD EPYC).", "r²SCAN single point with band energies, 6 runs (6 atoms, 324 k-points): from 6 s (bands at 273 k-points) to 19 s (bands at 1,870 k-points) on 16 vCPUs (AMD EPYC), summing to 61 s.", "BoltzTraP2, band interpolation and Boltzmann transport, 4 runs (6 atoms, 7 bands): from 3 s (116 irreducible k-points) to 16 s (1,870 irreducible k-points) on 4 vCPUs (AMD EPYC), summing to 27 s.", "Together these used 19 vCPU-minutes."]}}